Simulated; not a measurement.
{"formula": "Cs2CuNbSe4", "space_group": "Fddd", "property": "the gap in a hybrid that is tuned to an exact condition in this crystal", "method": {"name": "an optimally tuned hybrid, starting from the crystal as relaxed in r²SCAN+rVV10", "program": "Our DFT code; Quantum ESPRESSO 7.5 and the patched development version 8.0dev_s227 for the tuning; Wannier90 4.0.3", "run_in": "an optimally tuned hybrid with spin–orbit coupling", "in_general": "It is a PBE-based variant of Wing et al.'s hybrid (arXiv:2012.03278). Exact exchange has a share 1/ε∞ at long range. At short range it is tuned until removing an electron from a valence Wannier function costs its level's depth. Elements beyond Ni bring spin–orbit coupling. On 16 simple solids' measured cells, ours missed measured gaps by 0.13 eV on average, 0.4 at worst, allowing for omitted zero-point motion. Quantum ESPRESSO gives the energies, Wannier90 the function, pydefect the images' term and our DFT code the bands. Our own scripts find the share and the function's level and spread, and take spin–orbit coupling and off-mesh edges from a simpler hybrid.", "caveats": ["With r²SCAN's permittivity in place of a hybrid's, this version's gaps lay 0.1 eV under the published method's on average in 16 solids, and 0.3 eV under at most."]}, "notes": ["The crystal as relaxed in r²SCAN+rVV10 was calculated, with no atom moved, in a hybrid based on PBE whose share of exact exchange changes smoothly with the distance between electrons, from one value to another, and is half-way at 1.3 Å. That distance, set by a range parameter of 0.2 per bohr, is held fixed. Quantum ESPRESSO and Wannier90 tuned the share, and our DFT code gave the bands."], "values": {"band_gap_by_the_optimally_tuned_hybrid_in_eV": 3.19, "excess_of_the_least_direct_gap_over_the_band_gap_by_the_optimally_tuned_hybrid_in_eV": 0.38, "tuned_share_of_exact_exchange_at_short_range_in_%": 29.9, "spread_of_the_Wannier_function_that_it's_tuned_on_in_Å²": 2.81}, "structure": {"origin_choice": 2, "cell": {"a": 5.773, "b": 14.454, "c": 25.259}, "sites": [["Cs", "16g", 0.125, 0.125, 0.4461], ["Cu", "8a", 0.125, 0.125, 0.125], ["Nb", "8b", 0.125, 0.125, 0.625], ["Se", "32h", 0.1219, 0.2796, 0.9295]], "relaxed_in": "r²SCAN+rVV10", "starting_structure": "a measured one from the Crystallography Open Database"}, "notes_on_the_results": {"notes": ["At long range the share is 21.8%, the inverse of the electronic permittivity, which by perturbation theory in r²SCAN is 4.59, the mean of the principal values 3.95, 4.19 and 5.62.", "The share at short range was tuned on a Wannier function of the topmost isolated valence bands (17 per formula unit). Of the functions nearest to Se, which make up 81% of the levels near the valence top, it had the highest mean level in a first trial. Its centre is at Se, and its spread is 2.81 Å².", "In exact theory, taking an electron out of the highest filled level costs just that level's depth. A solid's bands are too spread out to show whether a hybrid obeys this, so it is asked of the function. In a cell of 48 atoms, with 0.38 eV added for the hole's periodic images, taking the electron out cost 0.02 eV more than the depth at a share of 29%, and 0.05 eV less than the depth at a share of 33%. A straight line through those gives the tuned share, 29.9%. An error of a tenth in the images' term would move that by 2.2 points.", "Band gap in the tuned hybrid, with spin–orbit coupling: 3.19 eV, indirect, from a point near k = (0.53, 0.01, 0.86) to Γ. The least direct gap is 3.57 eV, at Γ. Without the coupling the band gap is 3.23 eV. The change that the coupling makes was found on a coarser k-mesh. Here k is in the reciprocal axes of the conventional cell."]}, "run_times": {"this_calculation": ["Our DFT code, r²SCAN DFPT permittivity and Born charges with their ground state (16 atoms, 45 k-points, further k-points of its own for the field's response): 34 s on 16 vCPUs (AMD EPYC).", "pydefect, image-charge correction: 2 s on 4 vCPUs (AMD EPYC).", "Our DFT code, PBE-based global hybrid single point with band energies (16 atoms, 24 k-points, bands at 2 k-points): 2.5 min on 32 vCPUs (Intel Xeon).", "Our DFT code, PBE-based global hybrid single point with band energies (16 atoms, 15 k-points, bands at 6 k-points): 2.4 min on 16 vCPUs (AMD EPYC).", "Our DFT code, range-separated hybrid single point (16 atoms, 24 k-points): 88 s on 32 vCPUs (Intel Xeon).", "Our DFT code, range-separated hybrid single point (16 atoms, 15 k-points): 2.2 min on 16 vCPUs (AMD EPYC).", "Our DFT code, r²SCAN+SOC single point with band energies (16 atoms, 15 k-points, with a search for the band edges over many further k-points): 15 s on 16 vCPUs (AMD EPYC).", "Our DFT code, PBE-based global hybrid+SOC single point with band energies (16 atoms, 15 k-points, bands at 2 k-points): 20 min on 8 vCPUs (AMD EPYC)."]}}